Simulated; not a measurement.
{"property": "capture of carriers at a defect's level", "host": "wurtzite ZnO", "formula": "ZnO", "space_group": "P6_3mc", "defect": "Ru on a site of Zn", "symbol": "Ru_Zn", "level": "(+2/+1)", "method": "Every value is calculated by DFT, and not measured, in our plane-wave PAW DFT code. Each is under its method's name: the screened hybrid HSE06; DD-r²SCAN, which is r²SCAN with a share of 1/ε∞ = 0.229 of unscreened exact exchange; the middle-range hybrid HISS; or plain r²SCAN, whose gap is too narrow. The cell has 140 sites, on r²SCAN's lattice, with one mean-value k-point and smooth cutoffs centred on 510 eV (HSE06 and HISS) and 540 eV (DD-r²SCAN and r²SCAN). Each charge's start came from a search of many sites, shapes and spins in r²SCAN and HSE06. HSE06 relaxed those starts. To find two states that a downhill path joins, one charge's structure is then given the other charge and relaxed. Each method relaxed both states at those spins, and followed each along the line through the minima, with closed shells kept unpolarised. Lower electronic states were searched for at both minima's structures, and not at the other points. The points take a looser SCF tolerance than the default, which moved a test's energy by under 0.2 meV. Where the carrier leaves its orbital on the defect, the difference of the two curves is extended as a straight line. Levels have Kumagai and Oba's correction (Phys. Rev. B 89, 195205), and count from that method's own band edges. The ions beyond the cell are added, as a second vibration that a point charge displaces, to the relaxation energies, Huang–Rhys factors, light, barriers and cross-sections. Cross-sections follow Alkauskas, Yan and Van de Walle (Phys. Rev. B 90, 075202), on each method's anharmonic curves. All take HSE06's electron–phonon coupling with the bands within 26 meV of the edge, uncorrected for the cell's charge, and a point charge's Sommerfeld factor at HSE06's harmonic mean mass. That analysis is by our own code. There is no spin–orbit coupling, dispersion term, vibrational entropy or narrowing of the gap by vibrations.", "lab_check": {"result": "This kind missed most of the marks that were set before it was compared with measurements. Only its levels passed. The figures are HSE06's, mostly for Si, Ge and GaN, and no gate oxide or silicon nitride was checked.", "levels": "Passed in HSE06 and DD-r²SCAN, and missed in the other two. 55 of 57 were found, and missed by 0.13 eV on average (10% of the gap), and by up to 0.67. DD-r²SCAN's missed by 0.13, HISS's by 0.18 and r²SCAN's by 0.28. Differences within a host missed by 0.14 eV, which is 90% of their mean size, though those over 0.2 eV had the right sign in 93% of pairs. The only three in oxides (Ga₂O₃ and ZnO) were all about 0.4 eV too shallow (34 to 71% of their depth). HSE06's gaps of GaN and AlN are 8% too narrow, and the other hybrids' 5 to 16% too wide. Oxides' gaps may be further off.", "relaxation_energies": "Missed. 20 were too large by 0.17 eV on average (53% of the measured mean), as an offset and not a factor, and the other hybrids' were larger still. In GaN about 0.07 eV of that comes from how the measured ones are defined. Changes within a host were good to 28%, and those over 0.1 eV had the right sign in 96% of pairs. Ten phonon energies were 37% too low, largely as they leave out the ions beyond the cell.", "light": "Missed. All 16 energies were too low, by 0.45 eV on average (17%; DD-r²SCAN's missed by 12% and HISS's by 11%) and by up to 1.3 in ZnO, though changes over 0.2 eV within a host all had the right sign. Ten widths in GaN were within 11% on average, but their order was unreliable.", "cross_sections": "Missed badly. 30 of 44 got a value. The 16 that release under three times their relaxation energy were off by a median factor of 10, and by up to 10⁵. The other 14 were off by a median factor of about 6,000, and by up to 10¹⁰ or more, nearly all too low, as were all 7 at attractive centres.", "barriers": "Missed. The cross-sections' own had a value for only 11, which missed by 0.02 eV on average, or as much as their size. Of the 16 classical barriers on the curves, 8 were under 0.1 eV, and the rest were 0.12 to 2.3 eV. So a high barrier or a small cross-section here doesn't show that the real capture is slow."}, "known_error": "A random sample, of 69 levels of 25 defects, was repeated in HSE06 in a cell about twice as large, at one k-point. In gaps over 2 eV the levels moved by 0.3% of the gap on average, the relaxation energies by 1.5% of their mean and the barriers by 5% of theirs. In narrower gaps those were 1.3%, 7% and 27%, the last mostly in a few cases. Cross-sections typically moved under twofold, but at worst by over 10⁵ (in Ge). By the later, fuller set of those repeats, about one in nine distances between the minima, and one in seven Huang–Rhys factors, moved by 10% or more. Searching 26 crossings in all coordinates changed their barriers by about 20% of their mean, and lowered 5 by over 0.1 eV. In a small cell, VASP's HSE06 repeated 172 sums of the two relaxation energies to 0.3% of their mean in the wider gaps, and to 0.5% in the narrower. In one more it ended in another electronic state, and was 55% higher. A barrier that rests on an extended curve is rough. Searching 47 defects again, with three times the random moves, found a state that was over 0.1 eV lower at 5 of their 154 stable charges (3%), all in oxides.", "definitions": "Q is the mass-weighted distance along the straight line from the higher charge's minimum (x = 0) to the lower's (x = 1). A charge's relaxation energy is its energy at the other's structure above its own minimum. Its phonon energy is from the cell's curvature along Q about that minimum, and its Huang–Rhys factor counts the phonons in its relaxation. A barrier on the curves is the least classical energy at which the two states meet, with the carrier at its band's edge. Tunnelling or a crossing off the line can make a real activation energy far lower, and a repulsive centre's field adds to it. Marcus's is (released − λ)²/4λ, for the mean relaxation energy λ, where the two are within twofold. A capture is inverted if it releases more than the final charge's relaxation energy. Light's energies are vertical ones, between the level and that band's edge. They're given where they lie in the gap and both charges keep the carrier on the defect, and don't show that it glows. A width is at half height, for a Gaussian. It takes one vibration along the line for all those in the cell, and so is narrower than they would give wherever soft and stiff ones both take part. A cross-section is for direct capture by many phonons alone, into one final structure, and is the coefficient over √(3kT/m), with the density-of-states mass. It leaves out capture through excited or hydrogen-like states, other vibrations, Auger capture and light, so a real one can be far larger. The carrier is taken to be in its band, though many oxides trap holes by themselves. A host's atom between the sites, with an empty site beside it, has sometimes just swung aside by about 1 Å, with its bonds whole. A small v is a vacancy.", "notes_with_values_in_HSE06_unless_they_name_another_method": ["Some of these results are doubtful; see the notes after them."], "band_gap_eV": {"HSE06": 2.54, "DD-r²SCAN": 3.35, "HISS": 3.46, "r²SCAN": 1.26}, "level_above_valence_band_eV": {"HSE06": 1.82, "DD-r²SCAN": 2.03, "HISS": 2.05, "r²SCAN": 0.99}, "distance_between_the_minima_u½Å": {"HSE06": 2.73, "DD-r²SCAN": 2.38, "HISS": 2.42, "r²SCAN": 2.8}, "longest_move_of_an_atom_Å": {"HSE06": 0.23, "DD-r²SCAN": 0.2, "HISS": 0.2, "r²SCAN": 0.23}, "part_of_each_relaxation_energy_from_ions_beyond_the_cell_eV": 0.21, "states": [{"charge": 2, "net_spin_μB": 0, "structure_in_HSE06": "One Ru lies 0.34 Å from a 4-fold site of Zn, with 5 O at 1.87 to 2.12 Å. Of the host's other atoms, these have drawn apart: O–Zn from 1.98 to 3.17 Å.", "relaxation_energy_eV": {"HSE06": 1.12, "DD-r²SCAN": 1.23, "HISS": 1.26, "r²SCAN": 0.94}, "phonon_energy_meV": {"HSE06": 33, "DD-r²SCAN": 42, "HISS": 41, "r²SCAN": 30}, "Huang_Rhys_factor": {"HSE06": 30.0, "DD-r²SCAN": 27.0, "HISS": 29.0, "r²SCAN": 28.0}}, {"charge": 1, "net_spin_μB": 1, "structure_in_HSE06": "One Ru lies 0.37 Å from a 4-fold site of Zn, with 5 O at 1.98 to 2.18 Å. Of the host's other atoms, these have drawn apart: O–Zn from 1.98 to 3.01 Å.", "relaxation_is_a_rough_one_from_an_extended_curve_in": "HSE06 and r²SCAN", "relaxation_energy_eV": {"HSE06": 1.13, "DD-r²SCAN": 1.25, "HISS": 1.33, "r²SCAN": 0.83}, "phonon_energy_meV": {"HSE06": 32, "DD-r²SCAN": 38, "HISS": 39, "r²SCAN": 28}, "Huang_Rhys_factor": {"HSE06": 31.0, "DD-r²SCAN": 30.0, "HISS": 32.0, "r²SCAN": 25.0}}], "electron_capture": {"reaction": "Ru_Zn(+2) + e⁻ → Ru_Zn(+1)", "centre": "attractive", "energy_released_eV": {"HSE06": 0.72, "DD-r²SCAN": 1.32, "HISS": 1.41, "r²SCAN": 0.27}, "barrier_rests_on_an_extended_curve_in": "HSE06, DD-r²SCAN, HISS and r²SCAN", "barrier_on_the_curves_eV": {"HSE06": 0.04, "DD-r²SCAN": 0.0, "HISS": 0.0}, "Marcus's_barrier_eV": {"HSE06": 0.04, "DD-r²SCAN": 0.0, "HISS": 0.0, "r²SCAN": 0.11}, "emitted_light_eV": {"DD-r²SCAN": 0.07, "HISS": 0.08}, "absorbed_light_that_frees_the_carrier_eV": {"HSE06": 1.84, "DD-r²SCAN": 2.55, "HISS": 2.67, "r²SCAN": 1.21}, "doubts_on_the_cross_section": "An attractive centre often captures much faster through its hydrogen-like states.", "direct_multiphonon_cross_section_at_300_K_cm²": {"HSE06": 2.6e-15, "DD-r²SCAN": 8.9e-15, "HISS": 9e-15, "r²SCAN": 2.2e-16}, "its_range_among_the_hybrids_in_decades": 0.5, "in_HSE06": {"coupling_eV_per_u½Å": 0.0096, "coupling_taken_at": "Ru_Zn(+1)", "Sommerfeld_factor_at_300_K": 18.0, "coefficient_at_300_K_cm³_per_s": 6e-08, "cross_section_cm²": {"150 K": 3.6e-15, "450 K": 2e-15}, "its_activation_energy_near_300_K_eV": -0.01}}, "hole_capture": {"reaction": "Ru_Zn(+1) + h⁺ → Ru_Zn(+2)", "centre": "repulsive", "energy_released_eV": {"HSE06": 1.82, "DD-r²SCAN": 2.03, "HISS": 2.05, "r²SCAN": 0.99}, "barrier_on_the_curves_eV": {"r²SCAN": 0.0}, "Marcus's_barrier_eV": {"HSE06": 0.11, "DD-r²SCAN": 0.13, "HISS": 0.11, "r²SCAN": 0.0}, "emitted_light_eV": {"HSE06": 0.7, "DD-r²SCAN": 0.8, "HISS": 0.79, "r²SCAN": 0.05}, "its_width_at_0_K_eV": {"HSE06": 0.47, "DD-r²SCAN": 0.52, "HISS": 0.53}, "absorbed_light_that_frees_the_carrier_eV": {"DD-r²SCAN": 3.28, "HISS": 3.38}, "direct_multiphonon_cross_section_at_300_K_cm²": {"HSE06": 1.3e-19, "DD-r²SCAN": 6.9e-20, "HISS": 8.2e-20}, "its_range_among_the_hybrids_in_decades": 0.3, "in_HSE06": {"coupling_eV_per_u½Å": 0.046, "coupling_taken_at": "Ru_Zn(+1)", "Sommerfeld_factor_at_300_K": 0.0015, "coefficient_at_300_K_cm³_per_s": 1.2e-12, "cross_section_cm²": {"150 K": 5.5e-21, "450 K": 7.6e-19}, "its_activation_energy_near_300_K_eV": 0.12}}, "agreement_between_methods": {"the_level_lies": {"in the gap's upper half": "HSE06, DD-r²SCAN, HISS and r²SCAN"}, "the_lower_barrier_on_the_curves_is": {"the electron's": "HSE06, DD-r²SCAN and HISS", "the hole's": "r²SCAN"}, "the_electron's_capture_is": {"not inverted": "HSE06 and r²SCAN", "inverted": "DD-r²SCAN and HISS"}, "the_hole's_capture_is": {"inverted": "HSE06, DD-r²SCAN, HISS and r²SCAN"}, "range_of_λ_among_the_hybrids_as_percent_of_its_mean": 14}, "atoms_in_HSE06": {"orbital_that_takes_the_carrier": "By Löwdin's projections at x = 0.5 and one k-point, which can make like atoms differ, it has 61% on Ru1 (mostly d), 14% on O3 (mostly p), 9% on O1 (mostly p) and 7% on O2 (mostly p), and 1% on the half of the atoms that is furthest from the defect.", "bonds_and_near_distances_that_change_most_Å_from_+2_to_+1": ["O3–Ru1 1.869 → 1.997", "O1–Ru1 1.868 → 1.990", "O2–Ru1 1.868 → 1.976", "Zn4–O1 2.069 → 1.964", "Zn2–O3 2.066 → 1.968", "Zn1–O2 2.066 → 1.976"], "columns": "atom | place at x = 0, in Å from the defect's middle | move to x = 1, in Å | moments at x = 0 and 1, in μB | Bader charges likewise", "nearest_atoms": ["Ru1 | 0.00 0.00 0.00 | 0.10 -0.03 -0.01 | 0.00 0.77 | 1.77 1.49", "O1 | 0.00 1.86 -0.20 | -0.11 0.08 -0.02 | 0.00 0.06 | -1.13 -1.21", "O2 | -1.61 -0.93 -0.20 | -0.07 0.05 -0.02 | 0.00 0.05 | -1.13 -1.20", "O3 | 1.61 -0.93 -0.20 | 0.18 -0.14 -0.04 | 0.00 0.06 | -1.13 -1.24", "O4 | 0.00 0.00 2.09 | 0.04 -0.01 0.02 | 0.00 0.01 | -1.23 -1.24", "O5 | 0.00 0.00 -2.12 | 0.05 -0.01 -0.06 | 0.00 -0.01 | -1.24 -1.26", "Zn1 | -3.33 0.04 0.40 | 0.02 0.01 -0.02 | 0.00 0.01 | 1.32 1.31", "Zn2 | 1.62 -2.90 0.40 | 0.03 -0.01 0.00 | 0.00 0.01 | 1.32 1.31", "Zn3 | 1.70 2.86 0.41 | -0.10 -0.05 -0.04 | 0.00 0.00 | 1.32 1.31", "Zn4 | -1.70 2.86 0.41 | -0.02 0.00 -0.01 | 0.00 0.01 | 1.32 1.31"]}, "curves_in_HSE06": {"columns": "x | Q in u½Å | the cell's energy in eV above its own minimum, of Ru_Zn(+2) | of Ru_Zn(+1). Brackets mark a point that the curve leaves out, as one charge's electrons are changing their state there or before it, and a dash one that wasn't obtained.", "points": ["-1.55 | -4.23 | 2.604 | (3.383)", "-1.15 | -3.14 | 1.407 | (2.199)", "-0.76 | -2.09 | 0.609 | (1.411)", "-0.38 | -1.04 | 0.148 | (0.955)", "0.00 | 0.00 | 0.000 | (0.779)", "0.25 | 0.68 | 0.061 | 0.527", "0.50 | 1.37 | 0.238 | 0.237", "0.75 | 2.05 | 0.524 | 0.059", "1.00 | 2.73 | 0.909 | 0.000", "1.38 | 3.78 | 1.673 | 0.135", "1.81 | 4.95 | 2.730 | 0.590", "2.26 | 6.18 | 4.028 | 1.387", "2.75 | 7.52 | (5.567) | 2.585"]}, "host_crystal": {"primitive_cell_Å": ["3.2354 0.0000 0.0000", "-1.6177 2.8020 0.0000", "0.0000 0.0000 5.2115"], "supercell_matrix": [[2, 4, -1], [1, -3, -1], [-4, -3, -1]], "nearest_image_Å": 12.4, "means_over_directions_in_r²SCAN": {"optical_permittivity": 4.36, "static_permittivity": 9.08, "mean_longitudinal_optical_phonon_meV": 70}, "masses_of_one_band_and_valley_in_HSE06": {"electron": {"density_of_states": 0.25, "harmonic_mean": 0.25}, "hole": {"density_of_states": 1.7, "harmonic_mean": 0.7}}}, "notes_on_the_results": {"notes_with_values_in_HSE06_unless_they_name_another_method": ["At the other charge's structure Ru_Zn(+2) has a lower electronic state than the one whose values are given: by 0.05 eV in HSE06 (net spin 0 μB), 0.16 eV in DD-r²SCAN (net spin 0 μB), 0.08 eV in HISS (net spin 0 μB) and 0.08 eV in r²SCAN (net spin 0 μB).", "This Ru_Zn(+1) lies 0.19 eV above the lowest that was found at that charge, which has a net spin of 5 μB against this one's 1. The level between the two charges' lowest states is at 1.64 eV from the valence band's edge.", "One carrier changes the net spin by only 1 μB, so no single capture joins the two charges' lowest states.", "In DD-r²SCAN the carrier changes its orbital on the defect between the minima. The curves keep to one orbital, so barriers beyond that change are less sure."]}, "run_times": ["HSE06 relaxation and search for lower electronic states in our DFT code, 4 runs (140 atoms): 27 to 78 s each on one H100.", "HSE06 in our DFT code: both charges' relaxations, the points of both curves, and the searches for lower electronic states (140 atoms): 289 s on one H100.", "HSE06 relaxation of the perfect supercell, and band edges in the primitive cell, in our DFT code (140 atoms): 13 s on one H200.", "HSE06 electron–phonon couplings with the band edges in our DFT code (140 atoms): 95 s on one H100.", "DD-r²SCAN in our DFT code: both charges' relaxations, the points of both curves, and the searches for lower electronic states (140 atoms): 375 s on one H100.", "DD-r²SCAN relaxation of the perfect supercell, and band edges in the primitive cell, in our DFT code (140 atoms): 17 s on one H200.", "HISS in our DFT code: both charges' relaxations, the points of both curves, and the searches for lower electronic states (140 atoms): 406 s on one H100.", "HISS relaxation of the perfect supercell, and band edges in the primitive cell, in our DFT code (140 atoms): 26 s on one H200.", "r²SCAN in our DFT code: both charges' relaxations, the points of both curves, and the searches for lower electronic states (140 atoms): 1,366 s on 32 vCPUs (AMD EPYC 9755).", "r²SCAN relaxation of the perfect supercell, and band edges in the primitive cell, in our DFT code (140 atoms): 12 s on 32 vCPUs (AMD EPYC)."]}